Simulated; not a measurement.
{"formula": "CsKAs2", "space_group": "Amm2", "property": "band gap", "method": {"name": "HSE06, without phonons or spin–orbit coupling", "program": "dft", "known_error": "In our tests HSE06 closed several narrow gaps, of up to 0.3 eV, and an optical one of 0.75 eV. A zero can also be false where the real crystal has a lower symmetry."}, "values": {"band_gap_eV": 0.0}, "structure": {"cell": {"a": 4.156, "b": 5.376, "c": 12.476}, "sites": [["Cs", "2a", 0, 0, 0], ["K", "2b", 0.5, 0, 0.2736], ["As", "2a", 0, 0, 0.7088], ["As", "2b", 0.5, 0, 0.5952]], "relaxed_in": "r²SCAN+rVV10", "starting_structure": "a calculated one from the Alexandria database"}, "ground_state": {"method": "r²SCAN+rVV10", "program": "dft", "energy_above_hull_meV_per_atom": 71, "band_gap_eV": 0.0, "magnetic_order": "none"}, "run_times": {"this_property": ["HSE06 single point with band energies (4 atoms, 175 k-points, bands at 7 k-points): 29 s on 16 vCPUs (Intel Xeon)."]}}